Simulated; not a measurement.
{"material": "amorphous SiO₂/largely crystalline HfO₂ with an oxide layer of 75% Zr and 25% Na", "family": "dipole layers between amorphous silica and largely crystalline hafnia", "design": {"dopant": "Zr", "codopant": "Na", "share": 25}, "added_cations_1e14_per_cm2": {"Na": 1.81, "Zr": 5.44}, "method": "Learned potentials made this structure. NEP89 quenched the two films, and PET-MAD relaxed them, and then, with every mass set to 25 u, melted the middle of the stack at 5000 K, held it at 3200 K for 4.5 ps, cooled it to 1400 K in 9 ps and then to 100 K, and relaxed it. r²SCAN at 500 eV (PAW, Γ point, dipole correction) then relaxed it for up to 12 steps, towards 0.12 eV/Å. Atoms tagged 0 stayed where the potentials put them, and those tagged 2 moved as one body. The undoped stacks' and crystalline oxides' values were calculated beforehand in the DFT code, with the same PAW files. A threshold shift is the vacuum step of a blank, which is the same stack with a layer of HfO₂, less this stack's.", "check_against_measurements": "This method missed its check: for six elements, differences between mean shifts were 0.32 V off, where 0.25 was allowed and predicting no change gives 0.44. That supports a large change's direction, and not its size. The other quantities are unchecked. No measured shift was compared for Na. No measured shift was compared for Zr.", "limits": "There is no silicon channel, gate metal or fixed charge, and the layer was put at the interface by hand. The potentials have no explicit long-range electrostatics. PET-MAD's energies favour large dipoles more than r²SCAN's do, so it probably exaggerates differences between layers. The slab's free faces can set its gap. The melt's height is fixed by an assumed volume for each oxide, which the added thickness mostly repeats.", "note": "This is one small glass. Its step scatters from glass to glass by 0.6 to 1.2 V, depending on the layer, so only the mean of many is a prediction. A state's shares are as the DFT code divides it among the atoms, and another division would give other shares.", "zero_of_the_shifts": "The blank only adds HfO₂ to HfO₂, which should shift nothing, yet its vacuum step lies 0.26 ± 0.05 V from that of the stack with no layer, for an unknown cause. So the zero of these shifts is unsure by about that much, and those from the blank were mostly more negative than the measured ones.", "threshold_shift_of_all_cells_V": {"mean": -0.462, "standard_error": 0.076, "cells": 128, "mean_from_the_stack_with_no_layer": -0.198}, "r2SCAN": {"vacuum_step_hafnia_less_silica_eV": -1.347, "slab_gap_eV": 4.176, "highest_filled_state_shares": {"O": 0.95, "Si": 0.0, "Hf": 0.04, "Zr": 0.0, "Na": 0.0}, "lowest_empty_state_shares": {"O": 0.36, "Si": 0.0, "Hf": 0.24, "Zr": 0.4, "Na": 0.0}, "threshold_shift_V": -0.068, "largest_force_left_eV_per_angstrom": 0.096, "dopants": {"Na": {"effective_coordination_number": 4.21, "oxygen_bond_angstrom": 2.416, "share_of_its_oxygens_on_Si": 0.67, "share_of_its_oxygens_on_Hf": 0.33}, "Zr": {"effective_coordination_number": 5.04, "oxygen_bond_angstrom": 2.069, "share_of_its_oxygens_on_Si": 0.36, "share_of_its_oxygens_on_Hf": 0.64}}, "Si_O_Si_bridges": 43, "oxygens_on_one_Si": 11, "O_O_bonds": 0}, "structure_from_the_learned_potentials": {"cell_angstrom": [10.5, 10.5, 29.0], "elements": "O O O O O Si Si O Si Si Si O Si Si O O O Si O Si Si O O Si Si Si O O O O O Si O O O O O O O O Si O O O Si O O O O O O O O Si O O O Si Si O Si Si Si O Si O Si O O O O O Hf O O O Hf O Hf O O O O O O O Hf O O O Hf Hf O O O O Hf O O O O O O Hf Hf O Hf O Hf O O Hf O O Hf Hf O O Hf O Hf O Hf O Hf O Hf O O Hf O Hf O O Hf O O O O O O O Hf Hf O O Zr O O O O O Zr O O Zr O Zr O Zr Zr Na O O Na", "tags": "101011000000111100101101001100010011001110100001010111001011010010110110211222221212112212212221212111111112222111222112211211122212121221211211111111111111111111111", "positions_angstrom": [[9.974, 9.592, 12.522], [6.463, 9.793, 5.336], [7.091, 7.751, 12.042], [7.145, 3.904, 5.717], [2.816, 4.291, 13.208], [9.51, 0.764, 9.179], [5.062, 9.721, 6.174], [4.737, 3.018, 6.26], [2.286, 0.317, 6.254], [1.471, 7.931, 7.523], [6.609, 5.971, 8.609], [3.157, 4.156, 7.99], [3.1, 7.572, 16.344], [9.21, 5.246, 12.102], [1.048, 7.898, 9.047], [7.622, 6.927, 14.464], [5.326, 6.929, 8.235], [5.747, 4.28, 6.452], [9.626, 6.754, 12.433], [3.699, 2.698, 7.45], [0.632, 9.648, 11.439], [5.287, 5.624, 12.751], [3.79, 0.089, 5.618], [4.348, 4.261, 12.71], [8.681, 3.822, 6.285], [6.807, 9.943, 8.603], [10.429, 10.231, 10.047], [3.425, 8.417, 9.678], [4.597, 8.189, 6.064], [6.177, 4.528, 8.003], [0.676, 4.201, 8.629], [4.032, 2.467, 10.234], [8.748, 3.639, 7.905], [8.982, 10.395, 5.397], [9.948, 4.196, 13.167], [6.951, 5.771, 10.143], [1.889, 9.407, 6.965], [8.011, 6.479, 7.888], [9.799, 2.233, 9.847], [7.875, 0.522, 9.252], [2.148, 4.46, 9.231], [4.516, 2.015, 8.669], [4.768, 3.535, 11.291], [9.978, 0.842, 7.613], [9.97, 1.032, 5.997], [5.452, 10.163, 7.713], [8.366, 7.775, 5.574], [2.524, 3.168, 10.206], [2.732, 6.909, 7.27], [1.448, 8.21, 11.426], [0.962, 0.732, 5.39], [3.49, 8.924, 15.589], [4.068, 1.123, 11.073], [2.144, 7.511, 10.141], [9.45, 2.54, 5.638], [2.49, 1.681, 7.127], [5.014, 7.003, 10.908], [7.912, 9.303, 5.915], [4.794, 8.534, 10.573], [6.1, 9.237, 9.888], [9.066, 6.73, 6.629], [6.388, 6.354, 11.578], [4.341, 6.862, 6.925], [4.889, 5.607, 6.02], [3.441, 0.131, 12.201], [9.337, 5.275, 5.947], [9.723, 3.745, 9.233], [4.289, 9.292, 11.928], [0.046, 7.358, 6.959], [2.334, 5.861, 10.055], [9.49, 4.678, 10.56], [7.828, 9.237, 7.549], [9.72, 9.194, 22.124], [6.889, 9.087, 16.706], [4.354, 4.071, 17.088], [0.333, 0.444, 21.844], [7.051, 7.443, 23.215], [5.9, 2.193, 23.654], [4.461, 2.192, 22.135], [3.092, 9.185, 23.597], [5.03, 1.498, 16.095], [0.648, 5.694, 23.66], [2.26, 2.296, 15.507], [5.901, 5.697, 23.654], [9.193, 8.748, 15.428], [9.065, 2.13, 19.988], [7.052, 3.944, 23.22], [3.091, 5.688, 23.608], [9.821, 1.997, 15.822], [0.333, 3.942, 21.848], [9.717, 2.194, 22.127], [0.454, 9.384, 17.946], [3.055, 0.442, 21.649], [5.58, 3.942, 21.838], [3.092, 2.184, 23.613], [4.368, 1.906, 19.966], [9.719, 5.694, 22.123], [4.146, 7.513, 17.729], [0.648, 2.191, 23.664], [1.586, 6.051, 19.158], [1.556, 7.602, 16.949], [6.544, 0.805, 18.444], [9.635, 7.583, 17.906], [4.932, 2.214, 18.001], [0.373, 5.76, 17.637], [6.27, 5.909, 16.24], [3.085, 4.164, 15.357], [5.582, 7.44, 21.829], [4.463, 5.69, 22.134], [3.058, 7.43, 21.649], [8.339, 2.197, 23.592], [8.435, 7.592, 19.602], [3.318, 6.171, 15.576], [7.072, 9.14, 19.705], [1.8, 7.439, 23.234], [1.798, 3.939, 23.24], [8.308, 3.944, 21.635], [7.716, 3.591, 14.883], [7.954, 7.25, 16.403], [8.308, 0.448, 21.635], [7.049, 0.444, 23.218], [7.597, 10.299, 13.998], [2.827, 0.534, 19.505], [8.339, 9.194, 23.585], [2.993, 7.352, 19.572], [9.63, 9.242, 19.966], [8.254, 0.333, 19.484], [3.056, 3.931, 21.656], [0.649, 9.191, 23.661], [4.465, 9.19, 22.126], [4.481, 5.918, 19.86], [1.8, 0.44, 23.236], [1.893, 9.078, 19.297], [0.336, 7.444, 21.84], [8.516, 3.911, 19.415], [5.9, 9.194, 23.648], [8.34, 5.697, 23.587], [0.878, 0.859, 18.92], [8.31, 7.441, 21.632], [4.333, 9.133, 19.996], [9.269, 5.717, 19.922], [5.578, 0.444, 21.833], [0.946, 2.063, 17.227], [5.595, 9.348, 18.331], [9.198, 0.004, 17.731], [7.571, 5.179, 12.412], [9.646, 3.875, 15.156], [1.365, 0.072, 16.566], [4.042, 0.056, 17.883], [2.806, 2.166, 18.048], [7.027, 6.862, 18.378], [1.164, 4.483, 16.185], [6.602, 5.117, 14.409], [10.104, 3.807, 18.131], [1.823, 0.201, 11.897], [3.339, 0.469, 15.7], [3.726, 0.645, 13.691], [5.435, 5.494, 18.094], [4.972, 3.694, 14.16], [8.534, 8.377, 13.223], [8.265, 10.434, 15.781], [5.939, 1.547, 13.943], [6.622, 3.855, 18.631], [9.224, 5.6, 16.264], [1.136, 2.804, 12.144]]}, "structure_after_r2SCAN": {"cell_angstrom": [10.5, 10.5, 29.0], "elements": "O O O O O Si Si O Si Si Si O Si Si O O O Si O Si Si O O Si Si Si O O O O O Si O O O O O O O O Si O O O Si O O O O O O O O Si O O O Si Si O Si Si Si O Si O Si O O O O O Hf O O O Hf O Hf O O O O O O O Hf O O O Hf Hf O O O O Hf O O O O O O Hf Hf O Hf O Hf O O Hf O O Hf Hf O O Hf O Hf O Hf O Hf O Hf O O Hf O Hf O O Hf O O O O O O O Hf Hf O O Zr O O O O O Zr O O Zr O Zr O Zr Zr Na O O Na", "tags": "101011000000111100101101001100010011001110100001010111001011010010110110211222221212112212212221212111111112222111222112211211122212121221211211111111111111111111111", "positions_angstrom": [[9.99, 9.436, 12.486], [6.463, 9.793, 5.336], [7.144, 7.548, 12.179], [7.145, 3.904, 5.717], [2.946, 3.925, 13.176], [9.518, 0.722, 9.176], [5.062, 9.721, 6.174], [4.737, 3.018, 6.26], [2.286, 0.317, 6.254], [1.471, 7.931, 7.523], [6.609, 5.971, 8.609], [3.157, 4.156, 7.99], [3.407, 7.056, 16.24], [9.296, 5.026, 12.098], [1.069, 7.88, 9.051], [7.963, 6.426, 14.416], [5.326, 6.929, 8.235], [5.747, 4.28, 6.452], [9.774, 6.524, 12.382], [3.699, 2.698, 7.45], [0.642, 9.561, 11.411], [5.372, 5.408, 12.76], [3.79, 0.089, 5.618], [4.466, 4.026, 12.658], [8.681, 3.822, 6.285], [6.807, 9.943, 8.603], [10.431, 10.173, 10.032], [3.472, 8.312, 9.645], [4.597, 8.189, 6.064], [6.177, 4.528, 8.003], [0.676, 4.201, 8.629], [4.03, 2.417, 10.21], [8.748, 3.639, 7.905], [8.982, 10.395, 5.397], [10.036, 3.935, 13.117], [6.971, 5.743, 10.135], [1.889, 9.407, 6.965], [8.011, 6.479, 7.888], [9.838, 2.182, 9.826], [7.875, 0.513, 9.26], [2.148, 4.424, 9.23], [4.516, 2.015, 8.669], [4.852, 3.473, 11.164], [9.978, 0.842, 7.613], [9.97, 1.032, 5.997], [5.452, 10.163, 7.713], [8.366, 7.775, 5.574], [2.524, 3.12, 10.185], [2.732, 6.909, 7.27], [1.502, 8.147, 11.421], [0.962, 0.732, 5.39], [3.77, 8.432, 15.508], [4.027, 1.098, 11.089], [2.17, 7.453, 10.128], [9.45, 2.54, 5.638], [2.49, 1.681, 7.127], [5.042, 6.918, 10.979], [7.912, 9.303, 5.915], [4.837, 8.427, 10.541], [6.143, 9.141, 9.86], [9.066, 6.73, 6.629], [6.416, 6.218, 11.609], [4.341, 6.862, 6.925], [4.889, 5.607, 6.02], [3.444, 0.031, 12.165], [9.337, 5.275, 5.947], [9.741, 3.689, 9.21], [4.325, 9.23, 11.853], [0.046, 7.358, 6.959], [2.344, 5.812, 10.06], [9.518, 4.586, 10.531], [7.828, 9.237, 7.549], [10.095, 8.543, 22.011], [7.153, 8.504, 16.648], [4.624, 3.502, 17.01], [0.708, -0.207, 21.732], [7.426, 6.792, 23.102], [6.275, 1.542, 23.542], [4.836, 1.541, 22.022], [3.467, 8.534, 23.484], [5.298, 0.958, 15.995], [1.023, 5.043, 23.547], [2.42, 1.841, 15.553], [6.276, 5.046, 23.542], [9.41, 8.335, 15.369], [9.408, 1.516, 19.867], [7.427, 3.293, 23.107], [3.466, 5.037, 23.495], [9.96, 1.48, 15.81], [0.708, 3.291, 21.735], [10.092, 1.543, 22.014], [0.785, 8.771, 17.87], [3.43, -0.209, 21.536], [5.955, 3.291, 21.726], [3.467, 1.533, 23.5], [4.737, 1.27, 19.859], [10.094, 5.043, 22.01], [4.443, 6.963, 17.628], [1.023, 1.54, 23.551], [1.932, 5.437, 19.01], [1.854, 7.059, 16.839], [6.923, 0.214, 18.265], [9.942, 7.026, 17.785], [5.254, 1.638, 17.899], [0.671, 5.228, 17.514], [6.506, 5.465, 16.146], [3.289, 3.672, 15.289], [5.957, 6.789, 21.716], [4.838, 5.039, 22.021], [3.433, 6.779, 21.536], [8.714, 1.546, 23.479], [8.761, 6.973, 19.503], [3.651, 5.658, 15.482], [7.412, 8.541, 19.617], [2.175, 6.788, 23.121], [2.174, 3.288, 23.127], [8.683, 3.293, 21.522], [7.892, 3.153, 14.745], [8.242, 6.748, 16.328], [8.683, -0.203, 21.522], [7.424, -0.207, 23.105], [7.749, 9.928, 14.072], [3.184, -0.103, 19.411], [8.714, 8.543, 23.472], [3.334, 6.725, 19.468], [9.972, 8.61, 19.862], [8.576, -0.28, 19.395], [3.431, 3.28, 21.543], [1.024, 8.54, 23.549], [4.84, 8.539, 22.013], [4.828, 5.298, 19.744], [2.176, -0.211, 23.123], [2.248, 8.448, 19.194], [0.711, 6.793, 21.727], [8.877, 3.288, 19.274], [6.275, 8.543, 23.535], [8.715, 5.046, 23.474], [1.219, 0.222, 18.887], [8.685, 6.79, 21.52], [4.673, 8.495, 19.909], [9.625, 5.091, 19.779], [5.953, -0.207, 21.72], [1.174, 1.44, 17.228], [5.912, 8.731, 18.249], [9.557, -0.568, 17.673], [7.656, 4.929, 12.344], [9.814, 3.378, 15.1], [1.617, -0.497, 16.483], [4.393, -0.549, 17.793], [3.12, 1.499, 17.94], [7.329, 6.28, 18.314], [1.369, 4.162, 15.941], [6.785, 4.71, 14.307], [10.517, 3.172, 18.043], [1.823, 0.124, 11.877], [3.564, -0.028, 15.667], [3.773, 0.398, 13.682], [5.768, 4.893, 17.976], [5.157, 3.311, 13.997], [8.715, 8.072, 13.258], [8.464, 10.027, 15.825], [6.155, 1.13, 13.849], [6.979, 3.252, 18.482], [9.371, 4.958, 16.356], [1.19, 2.63, 12.046]]}, "run_times": ["melt and quench of 2 cells with the learned potential PET-MAD, 64 runs (165 atoms): 2,110 to 6,546 s each on 4 vCPUs (AMD EPYC, Intel Xeon).", "r²SCAN relaxation, 128 runs (165 atoms): 109 to 1,124 s each on 16 vCPUs (AMD EPYC, Intel Xeon).", "HSE06 single point, 4 runs (165 atoms): 453 to 757 s each on 16 vCPUs (AMD EPYC)."]}